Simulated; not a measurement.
{"formula": "EuFe2B6", "space_group": "Immm", "property": "Bader charges", "method": {"name": "r²SCAN, with Bader's analysis of the density", "program": "our DFT code", "known_error": "In our tests on over 100 crystals, our DFT code's and VASP's mean charges of an element differed by 0.01 e in the median, and by about 0.3 e at most, in perchlorates, where our DFT code's match a calculation with all the electrons."}, "notes": ["Sites are numbered by element in the order of the structure's list, and are given only where an element's atoms differ by 0.05 e or more.", "A Bader charge is not an oxidation state: in a salt it's usually smaller, and in an alloy it also counts how the atoms share the space.", "Our own script averages the atoms' charges, and gives any maximum of the density on a bond between two like atoms of a non-metal or metalloid to those atoms.", "Electrons between the atoms, as in an electride, count as an atom's unless the density has a maximum there.", "The remaining notes are on the crystal's structure and ground state.", "r²SCAN puts Eu's filled 4f levels too high, which narrows the gap of a compound of divalent Eu or closes it, and its volume can be 5% too small. It also binds trivalent Eu too weakly, by about 0.6 eV for each Eu atom beyond its usual error, in our test against measurement. r²SCAN puts the magnetic metals Cr, Fe and Co too low in energy beside many of their compounds, so one that has been made can seem unstable, most of all where that element is among its competing phases.", "A non-collinear magnetic order, of which none was calculated, may be lower.", "r²SCAN can give a metal moments that are too large, or that the real one lacks, and can choose the wrong order."], "values": {"mean_charges_e": {"Eu": 1.37, "Fe": 0.55, "B": -0.41}, "charges_of_unlike_sites_e": {"B1": -0.45, "B2": -0.39}, "mean_basin_volumes_Å3": {"Eu": 15.2, "Fe": 9.1, "B": 8.0}}, "structure": {"cell": {"a": 3.084, "b": 6.388, "c": 8.286}, "sites": [["Eu", "2a", 0, 0, 0], ["Fe", "4j", 0.5, 0, 0.3447], ["B", "4h", 0, 0.1398, 0.5], ["B", "8l", 0, 0.2357, 0.3042]], "relaxed_in": "r²SCAN", "starting_structure": "a calculated one, made by putting other elements into a structure from the Materials Project or the Crystallography Open Database and relaxing it with the learned potential PET-OMat"}, "ground_state": {"method": "r²SCAN", "program": "our DFT code", "energy_above_hull_meV_per_atom": 56, "magnetic_order": "antiferromagnetic"}, "run_times": {"this_property": ["Our DFT code, r²SCAN single point with Bader charges (18 atoms, 540 k-points, spin-polarised): 57 s on 16 vCPUs (Intel Xeon)."]}}